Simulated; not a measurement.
{"formula": "CsRbGd2S4", "space_group": "P-6m2", "property": "orbital make-up of the electronic states", "method": {"name": "r²SCAN+rVV10, with Löwdin's projections of the states", "program": "our DFT code", "known_error": "In our tests on 61 crystals, our DFT code and VASP agreed within 0.05 eV on a centre and 1 point on a share nine times in ten, but another choice of orbitals often changes a share by 10 to 60% of itself, and typically moves a centre by 0.1 eV, or by 0.3 for an early metal's d and 0.7 for a metal's p."}, "notes": ["Our DFT code projects the states on free atoms' orbitals, made orthogonal by Löwdin's method, and our own script averages over energy, so counts and shares are approximate.", "A shell's centre is the mean energy of the middle 80% of its filled states, over all its element's atoms, and its marks are the means around their 10% and 90% points. Its count includes its share of the bonds, so a formally empty shell has one too.", "r²SCAN puts Gd's filled 4f states about 3 eV too high, and its empty ones too low.", "Energies are from the valence-band top, and states are counted down to −12 eV, or −17 for Cs 5p, Rb 4p, Gd 5d and S 3p. A shell may have gaps between its marks, so its centre is a mean and needn't be a level. Weight in a distant band can pull a mark far out, and the centre too.", "The shares of the highest filled and the lowest empty state are means over any states that are degenerate with them. Those within 0.3 eV can differ, since a flatter band nearby can outweigh that state.", "The rest of the states lies in shells that aren't named, such as most elements' outer s, or in no orbital, as between the atoms. Most metals' empty p shells aren't projected on, so their neighbours' counts and shares take in part of that weight.", "The empty d shell of Cs isn't projected on, so the other atoms' shares take in part of that weight.", "The d shell of Gd is wide enough to take in part of the neighbours' states, so its weight in the filled states can be too high.", "These states are calculated without spin–orbit coupling, which would split Cs 5p, Gd 4f and Rb 4p.", "The remaining notes are on the crystal's structure and ground state.", "The gap in r²SCAN+rVV10 is typically 20 to 30% too narrow, by our tests.", "r²SCAN+rVV10 can choose the wrong magnetic order, or give one to a crystal that really has none."], "structure": {"cell": {"a": 4.094, "c": 15.633}, "sites": [["Cs", "1a", 0, 0, 0], ["Rb", "1d", "1/3", "2/3", 0.5], ["Gd", "2i", "2/3", "1/3", 0.2566], ["S", "2g", 0, 0, 0.3516], ["S", "2h", "1/3", "2/3", 0.1616]], "relaxed_in": "r²SCAN+rVV10", "starting_structure": "a calculated one from the Open Quantum Materials Database"}, "values": {"filled_shells": {"Cs 5p": {"electrons_per_atom": 5.9, "centre_eV": -7.86, "lower_mark_eV": -8.5, "upper_mark_eV": -7.5}, "Rb 4p": {"electrons_per_atom": 6.0, "centre_eV": -10.03, "lower_mark_eV": -10.7, "upper_mark_eV": -9.8}, "Gd 5d": {"electrons_per_atom": 1.8, "centre_eV": null, "lower_mark_eV": null, "upper_mark_eV": -1.0}, "Gd 4f": {"electrons_per_atom": 7.1, "centre_eV": -3.7, "lower_mark_eV": -3.7, "upper_mark_eV": -3.7}, "S 3p": {"electrons_per_atom": 4.9, "centre_eV": -1.27, "lower_mark_eV": -2.3, "upper_mark_eV": -0.4}}, "shares_within_0.3_eV_of_the_valence_band_top_percent": {"S 3p": 91, "Gd 4f": 3, "Gd 5d": 2, "the rest": 3}, "shares_within_0.3_eV_of_the_conduction_band_bottom_percent": {"Gd 5d": 62, "S 3p": 6, "Gd 4f": 5, "the rest": 26}, "shares_of_the_highest_filled_state_percent": {"S 3p": 94, "Gd 4f": 4, "the rest": 2}, "shares_of_the_lowest_empty_state_percent": {"Gd 5d": 66, "S 3p": 5, "the rest": 28}}, "ground_state": {"method": "r²SCAN+rVV10", "program": "our DFT code", "energy_above_hull_meV_per_atom": 0, "magnetic_order": "antiferromagnetic"}, "notes_on_the_results": {"notes": ["Part of Gd 5d lies far down, among the s bands, which pull its lower mark down to −11.1 eV, and can pull its centre too, which comes out at −2.72 eV, so neither is given as a value.", "The highest energy at which Cs 5p holds most of the states is −7.37 eV, and the next band begins 3.60 eV above that. The highest energy at which Rb 4p holds most of the states is −9.57 eV, and the next band begins 0.95 eV above that."]}, "run_times": {"this_property": ["Our DFT code, r²SCAN+rVV10 single point with density of states (16 atoms, 72 k-points, 448-point k-mesh for the density of states, spin-polarised): 3.0 min on 16 vCPUs (Intel Xeon)."]}}